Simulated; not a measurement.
{"formula": "FeIr2", "space_group": "I4_1/amd", "property": "band gap", "method": {"name": "HSE06, without phonons or spin–orbit coupling", "program": "dft", "known_error": "In our tests HSE06 closed several narrow gaps, of up to 0.3 eV, and an optical one of 0.75 eV. A zero can also be false where the real crystal has a lower symmetry."}, "notes": ["The remaining notes are on the crystal's structure and ground state.", "r²SCAN puts the magnetic metals Cr, Fe and Co too low in energy beside many of their compounds, so one that has been made can seem unstable, most of all where that element is among its competing phases.", "r²SCAN can give a metal moments that are too large, or that the real one lacks, and can choose the wrong order."], "structure": {"origin_choice": 2, "cell": {"a": 3.775, "c": 22.998}, "sites": [["Fe", "8e", 0, 0.25, 0.2938], ["Ir", "8e", 0, 0.25, 0.1258], ["Ir", "8e", 0, 0.25, 0.7914]], "relaxed_in": "r²SCAN", "starting_structure": "a calculated one from the Alexandria database"}, "values": {"band_gap_eV": 0.0}, "ground_state": {"method": "r²SCAN", "program": "dft", "energy_above_hull_meV_per_atom": 49, "band_gap_eV": 0.0, "band_gap_with_spin_orbit_eV": 0.0, "magnetic_order": "antiferromagnetic"}, "run_times": {"this_property": ["HSE06 single point with band energies (12 atoms, 147 k-points, bands at 9 k-points, spin-polarised): 68 s on 16 vCPUs (AMD EPYC).", "HSE06 single point (12 atoms, 147 k-points, spin-polarised): 2.0 min on 16 vCPUs (Intel Xeon).", "Together these used 50 vCPU-minutes."]}}